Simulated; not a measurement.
{"property": "adsorption energy", "adsorbate": "SiH3(NSi2H6)", "adsorbate_name": "trisilylamine", "adsorbate_formula": "H9NSi3", "surface": "bare Cu₂O(111)", "series": ["Adsorption of the monoaminosilanes on bare Cu₂O(111), changing the amino group", "Adsorption of SiH3(NSi2H6) on bare oxides, changing the oxide"], "definition": "The energy of the slab with one adsorbate, less those of the relaxed clean slab and the free adsorbate, so that a negative one means binding. It has no zero-point, thermal or spin–orbit term.", "method": "Plane-wave PAW DFT, with a dipole correction and Gaussian smearing of 0.01 eV, extrapolated to none. r²SCAN+rVV10 relaxed the slabs at a cutoff of 570 eV with the Γ point. rev-vdW-DF2, RPBE-D3, HSE06-D3 and ωB97M-V are self-consistent single points on those structures, at 510 eV (570 for ωB97M-V). D3 is the dftd3 library's, with zero damping for RPBE and Becke–Johnson damping for HSE06. The free adsorbate is in a box, at Γ, relaxed from a conformer that the learned potential OrbMol chose. The DFT code's cutoffs are the middle of a smooth edge, and its single points have its search for lower electronic states. The slab's runs have no spin, and that with the adsorbate was tested for a magnetic state.", "slab": "The slab was cut from the bulk crystal, with 4 trilayers, of which the lowest 2 are held. Its back is bare and relaxed. Its cell has 32 O and 64 Cu, and one adsorbate on one side, which is 0.81 per nm².", "search": "The learned potential PET-MAD with D3 and another learned potential proposed poses from 240 starts and 48 further moves. DFT took a few steps in 13 trials, and went on to relax 6. The search was for the whole molecule, and didn't look for its reactions, whose products may lie much lower. Starts were put in contact, so a barrier may lie between the gas and a structure here.", "known_errors": "Against 25 measured energies of small molecules on bare MgO, TiO₂ and ZnO, r²SCAN+rVV10 passed our check. It missed them by 0.12 eV on average (20% of their mean), always binding too strongly, and changes between like cases by 0.08 eV (23%). The other methods' errors in the energies were 9% in rev-vdW-DF2, 17% in RPBE-D3, 24% in HSE06-D3 and 19% in ωB97M-V. None of those adsorbates had Si, so this case counts as unchecked. In 76 adsorptions of molecules on silicon and, less often, its oxide and nitride, mostly weak ones, the mean differences from our values corrected to CCSD(T) were 8% (0.05 eV) for r²SCAN+rVV10, 10% for rev-vdW-DF2, 12% for ωB97M-V, 15% for RPBE-D3 and 17% for HSE06-D3. In 70 random cases, two searches that were at least as thorough as this one differed by over 0.05 eV in five (by up to 1.2 eV, or about 50%), and in a sixth only one of them found a minimum with the molecule whole. So a lower structure is missed in a few per cent or more. In 25 cases, 1.3 to 2 times the area moved the energy by 0.02 eV on average (1%), and 0.19 at most. In 27 cases on nine crystalline faces, a slab half as thick again moved it by 0.01 eV on average (1%) and 0.08 at most, but on rutile TiO₂(110) the thickness moved it by up to 0.3 eV (12%).", "notes": ["This is the stoichiometric face, whose singly bonded Cu have sunk sideways, 1.6 Å from their sites, and move easily. A face without them may be more stable, and wasn't tried.", "The energies here count from a higher, metastable form."], "doubts": ["Some of these results are doubtful; see the notes after them."], "adsorption_energy_eV": {"r²SCAN+rVV10": -1.65, "rev-vdW-DF2": -1.41, "RPBE-D3": -1.8, "HSE06-D3": -2.16, "ωB97M-V": -1.94}, "agreement": "The 5 functionals agree on the sign. They span 0.75 eV, or 45% of r²SCAN+rVV10's value.", "lower_product_from_another_start": {"about": "So in r²SCAN+rVV10 the whole adsorbate is at best metastable. The barrier to this wasn't calculated and may be high, and other products may lie lower.", "binding": "It is split into H8NSi3 (bonded to the surface's Cu and O) and H (bonded to the surface's Cu). Within the adsorbate 1 Si–H bond opened. Within the slab 3 Cu–O bonds opened and 2 Cu–O bonds formed.", "energy_from_the_same_zero_eV": {"r²SCAN+rVV10": -2.83, "rev-vdW-DF2": -2.53, "RPBE-D3": -2.9, "HSE06-D3": -3.4, "ωB97M-V": -3.29}}, "in_r²SCAN+rVV10": {"geometry": {"about": "A bond here is a distance within 0.4 Å of the sum of two covalent radii, or 0.3 Å with H.", "binding": "1 of its Si is bonded to 1 O of the surface; 3 of its H are each bonded to 1 Cu of the surface; 1 of its Si is bonded to 1 Cu of the surface.", "bonds_to_the_surface": {"adsorbate Si (which had bonds to 3 H and 1 N) to surface O (which had bonds to 3 Cu)": {"ang": [1.7], "bond_index_ICOBI": [0.64]}, "adsorbate H (which had bonds to 1 Si) to surface Cu (which had bonds to 1 O)": {"ang": [1.57, 1.58, 1.59], "bond_index_ICOBI": [0.29, 0.2, 0.29]}, "adsorbate Si (which had bonds to 3 H and 1 N) to surface Cu (which had bonds to 1 O)": {"ang": [2.74], "bond_index_ICOBI": [0.15]}}, "height_of_its_lowest_Si_over_the_outermost_O_ang": 1.05, "its_most_changed_bonds_free_and_adsorbed_ang": {"Si–H": [[1.484, 1.78], [1.484, 1.759], [1.484, 1.586], [1.484, 1.478]], "Si–N": [[1.733, 1.757], [1.733, 1.722], [1.733, 1.738]]}, "largest_move_in_the_slab_but_for_H_ang": {"Cu": 1.96}, "shortest_distance_to_its_periodic_images_ang": 7.45}, "parts_of_the_energy_eV": {"straining_the_slab": 1.75, "straining_the_adsorbate": 2.76, "joining_the_two_in_those_shapes": -6.16}, "rVV10's_term_within_the_whole_eV": -0.47, "bader_charges_e": {"net_on_the_adsorbate's_atoms": 0.51, "at_its_closest_bonds_before_and_after": {"surface O (which had bonds to 3 Cu)": [-1.08, -1.42], "adsorbate H (which had bonds to 1 Si)": [-0.7, -0.53], "adsorbate Si (which had bonds to 3 H and 1 N)": [2.91, 2.92], "surface Cu (which had bonds to 1 O)": [0.32, 0.46]}}, "dipole_of_the_free_adsorbate_debye": 0.01, "shift_of_the_vacuum_level_on_adsorption_eV": -0.55, "other_relaxed_structures": [{"binding": "2 of its H are each bonded to 1 Cu of the surface; 1 of its Si is bonded to 1 Cu of the surface.", "closest_bonds": ["adsorbate H (which had bonds to 1 Si) to surface Cu (which had bonds to 1 O), 1.55 Å", "adsorbate H (which had bonds to 1 Si) to surface Cu (which had bonds to 1 O), 1.63 Å"], "energy_from_the_same_zero_eV": -1.54}], "structure": {"about": "In Å, from the slab's nearest atom, with z along the outward normal.", "cell_ang": [[11.965, 0.0, 0.0], [-5.982, 10.362, 0.0], [0.0, 0.0, 30.0]], "adsorbate": ["Si 1.66 4.28 2.46", "H 0.92 5.48 2.00", "H 2.93 3.95 1.57", "H 2.39 4.56 3.72", "Si 0.93 1.97 4.18", "N 0.66 2.90 2.71", "Si -0.54 2.33 1.60", "H 2.37 1.60 4.26", "H 0.57 2.76 5.38", "H 0.09 0.76 4.09", "H -0.01 0.67 1.42", "H -1.70 1.76 2.32", "H -1.56 3.78 1.41"], "nearest_atoms_of_the_slab": ["Cu 0.00 0.00 0.00", "Cu 2.93 4.30 0.03", "Cu -2.24 4.25 0.06", "O 0.13 2.71 0.08", "Cu -1.50 1.97 -0.76", "Cu 0.27 4.53 -0.39", "O 0.27 6.37 -0.48", "Cu 1.79 1.94 -0.36", "Cu 1.68 7.40 0.05", "Cu 4.74 2.35 -0.11", "O -3.22 1.24 -0.51", "O 6.04 3.38 0.57", "O 0.14 -0.42 -1.83", "Cu -1.24 7.28 0.02", "O 3.06 4.83 -1.77", "O -2.81 4.79 -1.66", "O 3.43 1.12 -0.49", "Cu -3.19 -0.51 0.02", "Cu -4.58 2.41 -0.12", "Cu 6.02 5.04 -0.12", "O 3.05 8.27 0.82"]}}, "orbital_levels_from_the_vacuum_eV": {"about": "A thin slab's edges differ from a thick crystal's, and may be those of either face. An empty level within 1.2 eV of the vacuum is left out.", "r²SCAN+rVV10": {"clean_slab_over_the_whole_zone": {"highest_filled": -5.16, "lowest_empty": -4.29}, "free_adsorbate": {"highest_filled": -6.68}, "with_the_adsorbate_on_the_mesh": {"highest_filled": -4.59, "lowest_empty": -3.69, "shares_of_those_on_the_adsorbate": [0.0, 0.0]}}, "HSE06": {"clean_slab_over_the_whole_zone": {"highest_filled": -5.8, "lowest_empty": -3.76}, "free_adsorbate": {"highest_filled": -7.3}, "with_the_adsorbate_on_the_mesh": {"highest_filled": -5.23, "lowest_empty": -3.16, "shares_of_those_on_the_adsorbate": [0.01, 0.0]}}}, "notes_on_the_results": {"doubts": ["It counts as whole, but has 2 Si–H bonds stretched by over 18%, and so has gone part of the way to a reaction."]}, "runs_below": "They are those on the slab with its adsorbate, and any that ran out of memory. The references' had like inputs, and are left out with their warnings. The first steps were stopped after six on purpose, which the DFT code can call a failure.", "run_times": ["relaxations with a learned potential, and not DFT (109 atoms): 50 s on one shared H100.", "search for poses with the learned potential PET-MAD-S 1.6.0 and D3 (109 atoms): 1,352 s on 16 vCPUs (AMD EPYC).", "r²SCAN+rVV10 first steps from several poses in the DFT code, 4 runs (109 atoms): 687 to 835 s each on 8 vCPUs (Intel Xeon).", "r²SCAN+rVV10 relaxation, 6 runs (109 atoms): 150 to 376 s each on 8 vCPUs (AMD EPYC, Intel Xeon).", "run in the DFT code that needed more memory, 5 runs: 365 to 1,898 s each on 8 vCPUs (AMD EPYC, Intel Xeon).", "r²SCAN+rVV10 single point, 3 runs (109 atoms): 204 to 1,135 s each on 16 vCPUs (AMD EPYC, Intel Xeon).", "rev-vdW-DF2 and RPBE single points, 2 runs (109 atoms): 64 to 74 s each on 8 vCPUs (AMD EPYC, Intel Xeon).", "HSE06 single point, 2 runs (109 atoms): 653 to 1,451 s each on 8 vCPUs (AMD EPYC, Intel Xeon).", "ωB97M-V single point, 2 runs (109 atoms): 1,002 to 2,075 s each on 16 vCPUs (AMD EPYC, Intel Xeon)."]}